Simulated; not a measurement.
{"material": "amorphous In₆₃Ga₂₉Sn₈ oxide", "family": "amorphous oxide semiconductors", "design": {"base": "In", "second": "Ga", "second_percent": 29, "third": "Sn", "third_percent": 8, "fourth": null, "fourth_percent": 0}, "nominal_atomic_percent": {"Ga": 11.42, "In": 24.8, "O": 60.63, "Sn": 3.15}, "method": "One cell of this glass, which learned potentials quenched from the melt and DFT then relaxed. One cell's values scatter about the glass's. Springs kept the hot anions from pairing. So fast a quench leaves more disorder than a real glass has, and the composition may really crystallise or unmix. VASP then calculated the cells in r²SCAN+rVV10 at one k-point, without spin. A cell counts as relaxed if no force is over 0.15 eV/Å. A learned potential proposes how the ions follow a strain or a field, and directions in which it slides are pinned. That can leave one cell's modulus a fifth too high. The moduli are Voigt's averages, an upper bound. Neighbours are counted within 1.32 times the cation's usual distance to its three nearest anions, and their means are over the cations. The mean bond length averages each kind of bond's median. The formation energy is from the elements' crystals and molecules, whose runs had their own cutoff and k-meshes, with no correction. The electrons' responses are plain r²SCAN's. ε∞ is from our DFT code, by perturbation theory on a 3×3×3 mesh, with the cells as VASP had relaxed them. The ions' part of κ is VASP's, with Born charges from a finite field at one k-point. The spectrum is VASP's, of independent electrons on a 3×3×3 mesh, with the empty bands raised by HSE06's shift. Tauc's line is fitted where α is 30,000 to 200,000 per cm, and no gap is given where it ends well below the cells' lowest transitions. The index is at 633 nm, from our DFT code's ε∞, with that spectrum's dispersion.", "check_against_measurements": {"summary": "Against measurements on dense films and bulk glasses of oxides and oxynitrides, this method's mean error, and its root-mean-square error in a change, were: density 1% low and 5% (45 cases); Young's modulus 18% low and 21% (29 cases); index 1% high and 3% (34 cases); dielectric constant κ 3% low and 37% (76 cases); Tauc gap 13% low and 23% (31 cases, and 1 with no value). Over amorphous materials of all sorts, they were 1% high and 2% for 50 bond lengths, and 1% high and 13% for 53 coordination numbers. No formation energy or thermal conductivity was compared. Those cases had ε∞ from VASP's finite field at one k-point, so the index and κ with our DFT code's ε∞ haven't been compared with measurements.", "properties": {"density": {"bar": "met", "least_change_taken_as_resolved": "12%"}, "Young's modulus": {"bar": "missed, with an error in a change of 21% (23% among films), against a bar of 11% and 64% for predicting no change", "least_change_taken_as_resolved": "26%"}, "refractive index": {"bar": "missed, with an error in a change of 4.1% among films, against a bar of 3.5% and 19% for predicting no change", "least_change_taken_as_resolved": "7%"}, "dielectric constant κ": {"bar": "missed, with an error in a change of 37% (45% among films), against a bar of 15% and 90% for predicting no change", "least_change_taken_as_resolved": "57%"}, "mean bond length": {"bar": "missed, with an error in a change of 2.7% among films, against a bar of 2% and 22% for predicting no change", "least_change_taken_as_resolved": "4%"}, "mean coordination number": {"bar": "missed, with an error in a change of 13% (15% among films), against a bar of 10% and 69% for predicting no change", "least_change_taken_as_resolved": "17%"}}}, "atoms_in_the_cell": {"Ga": 11, "In": 25, "O": 60, "Sn": 3}, "density_g_per_cm3": 6.366, "youngs_modulus_gpa": 101.502, "mean_coordination": 5.359, "mean_bond_length_angstrom": 2.087, "formation_energy_ev_per_atom": -1.818, "static_dielectric_constant": 14.225, "refractive_index": 2.113, "bulk_modulus_gpa": 99.782, "shear_modulus_gpa": 38.145, "electronic_dielectric_constant": 4.222, "hse06_gap_between_levels_at_gamma_ev": 2.332, "failures": [], "structure_from_the_learned_potential": {"cubic_cell_side_angstrom": 10.918, "positions_angstrom": {"Ga": [[10.495, 9.588, 1.98], [5.291, 3.81, 6.615], [8.235, 8.249, 4.402], [8.09, 3.657, 2.1], [2.63, 5.638, 5.599], [9.737, 2.793, 9.673], [9.294, 6.309, 10.32], [3.482, 6.425, 8.436], [0.015, 2.33, 1.755], [3.414, 9.204, 8.268], [3.768, 5.766, 0.67]], "In": [[9.083, 7.631, 7.535], [5.211, 1.502, 8.745], [0.448, 7.441, 4.958], [4.052, 0.204, 6.102], [6.96, 4.64, 9.837], [5.827, 1.293, 3.767], [1.208, 7.99, 10.273], [1.96, 2.539, 4.603], [9.433, 0.857, 4.039], [1.676, 0.417, 10.156], [10.102, 6.196, 2.228], [6.45, 8.307, 9.521], [7.949, 5.183, 5.144], [10.524, 4.212, 6.841], [0.303, 10.691, 6.629], [2.071, 10.886, 3.119], [5.038, 4.512, 3.707], [9.46, 10.238, 9.807], [6.475, 6.477, 1.759], [4.357, 9.938, 0.874], [2.505, 3.239, 7.952], [7.461, 9.274, 1.893], [7.135, 10.227, 6.784], [3.698, 2.36, 0.978], [8.055, 2.238, 6.657]], "O": [[2.733, 7.36, 4.917], [3.075, 5.354, 9.845], [4.752, 7.752, 8.45], [9.683, 2.589, 7.89], [5.874, 10.685, 5.183], [2.785, 0.49, 1.127], [9.143, 3.415, 5.254], [9.925, 3.82, 2.208], [8.864, 9.771, 3.501], [0.85, 4.271, 8.702], [0.61, 0.637, 4.72], [3.48, 1.044, 4.301], [0.862, 5.679, 6.03], [3.568, 5.069, 7.163], [7.622, 8.281, 6.088], [2.676, 7.329, 0.81], [9.435, 8.187, 1.473], [2.415, 10.223, 6.977], [10.374, 0.59, 2.136], [5.524, 5.509, 0.193], [1.027, 6.385, 3.146], [7.742, 10.203, 0.103], [9.091, 4.502, 9.768], [7.169, 3.211, 0.552], [4.122, 2.255, 7.012], [3.213, 4.214, 4.627], [8.962, 5.663, 6.915], [2.702, 4.221, 1.107], [1.608, 2.229, 2.625], [0.198, 6.044, 0.22], [3.026, 9.692, 10.036], [5.312, 1.174, 10.785], [0.403, 2.656, 10.854], [7.643, 6.633, 9.351], [6.838, 7.853, 3.241], [5.802, 8.376, 0.581], [2.145, 7.704, 8.393], [7.09, 1.036, 8.015], [8.381, 5.843, 1.038], [7.105, 4.834, 3.144], [10.127, 7.778, 9.422], [0.95, 9.064, 3.142], [3.596, 9.331, 2.742], [10.504, 8.718, 6.302], [4.329, 6.18, 2.524], [1.194, 2.779, 6.443], [0.163, 0.086, 8.697], [8.971, 1.377, 10.527], [6.049, 0.0, 2.043], [6.302, 2.676, 5.4], [0.343, 9.803, 0.192], [5.977, 3.619, 8.35], [4.933, 10.371, 7.947], [7.869, 1.818, 2.745], [8.018, 9.293, 8.503], [8.956, 0.392, 6.005], [9.328, 6.723, 4.215], [4.986, 2.786, 2.541], [2.979, 2.091, 9.676], [5.848, 5.259, 5.563]], "Sn": [[2.688, 7.56, 2.865], [1.328, 4.495, 10.582], [7.208, 1.192, 0.682]]}}, "structure_relaxed_by_dft": {"cubic_cell_side_angstrom": 10.892, "positions_angstrom": {"Ga": [[10.446, 9.554, 1.986], [5.265, 3.811, 6.599], [8.232, 8.237, 4.41], [8.073, 3.683, 2.05], [2.636, 5.626, 5.58], [9.712, 2.773, 9.648], [9.275, 6.317, 10.309], [3.487, 6.402, 8.408], [0.029, 2.332, 1.747], [3.407, 9.178, 8.243], [3.758, 5.76, 0.663]], "In": [[9.057, 7.595, 7.522], [5.195, 1.505, 8.737], [0.454, 7.426, 4.946], [4.04, 0.201, 6.081], [6.956, 4.641, 9.798], [5.805, 1.294, 3.752], [1.213, 7.983, 10.248], [1.952, 2.528, 4.604], [9.407, 0.892, 4.032], [1.654, 0.434, 10.139], [10.09, 6.162, 2.23], [6.439, 8.321, 9.517], [7.933, 5.164, 5.119], [10.504, 4.191, 6.817], [0.285, 10.68, 6.611], [2.047, 10.859, 3.107], [5.031, 4.499, 3.702], [9.444, 10.199, 9.794], [6.449, 6.464, 1.763], [4.336, 9.925, 0.868], [2.499, 3.227, 7.945], [7.422, 9.249, 1.898], [7.107, 10.198, 6.786], [3.66, 2.362, 0.998], [8.024, 2.229, 6.636]], "O": [[2.742, 7.356, 4.915], [3.06, 5.33, 9.813], [4.759, 7.729, 8.436], [9.645, 2.581, 7.863], [5.873, 10.67, 5.175], [2.755, 0.488, 1.126], [9.129, 3.379, 5.207], [9.919, 3.833, 2.188], [8.859, 9.756, 3.477], [0.841, 4.275, 8.672], [0.607, 0.637, 4.704], [3.481, 1.043, 4.276], [0.863, 5.656, 6.009], [3.576, 5.033, 7.142], [7.588, 8.249, 6.088], [2.679, 7.336, 0.804], [9.391, 8.141, 1.445], [2.401, 10.196, 6.951], [10.369, 0.593, 2.139], [5.514, 5.498, 0.179], [1.045, 6.353, 3.133], [7.7, 10.161, 0.09], [9.09, 4.496, 9.752], [7.154, 3.2, 0.508], [4.106, 2.239, 6.992], [3.209, 4.19, 4.613], [8.933, 5.626, 6.894], [2.683, 4.225, 1.115], [1.627, 2.248, 2.617], [0.203, 6.046, 0.231], [3.009, 9.678, 10.009], [5.29, 1.146, 10.772], [0.424, 2.629, 10.813], [7.625, 6.637, 9.335], [6.825, 7.825, 3.256], [5.77, 8.347, 0.599], [2.139, 7.677, 8.362], [7.077, 1.04, 8.017], [8.349, 5.791, 1.048], [7.085, 4.823, 3.138], [10.121, 7.773, 9.391], [0.935, 9.026, 3.147], [3.583, 9.319, 2.74], [10.468, 8.697, 6.288], [4.319, 6.169, 2.526], [1.184, 2.735, 6.448], [0.156, 0.103, 8.675], [8.968, 1.356, 10.532], [6.029, 10.885, 2.053], [6.282, 2.676, 5.378], [0.336, 9.785, 0.201], [5.956, 3.61, 8.332], [4.938, 10.341, 7.93], [7.858, 1.829, 2.711], [8.015, 9.275, 8.484], [8.925, 0.379, 5.988], [9.318, 6.701, 4.203], [4.986, 2.791, 2.517], [2.989, 2.087, 9.664], [5.839, 5.264, 5.554]], "Sn": [[2.694, 7.544, 2.863], [1.312, 4.494, 10.556], [7.186, 1.186, 0.684]]}}, "run_times": ["melt and quench on the learned potential PET-MAD-S 1.6, 6 runs (99 to 102 atoms): 10,693 to 14,836 s each on 4 vCPUs (AMD EPYC).", "r²SCAN response to a field in our DFT code, 4 runs (99 atoms): 27 to 30 s each on one H100."]}